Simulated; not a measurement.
{"property": "formation energy and charge levels of a defect in a 2D semiconductor or insulator", "host": "monolayer InSe (GaSe type)", "formula": "InSe", "defect": "Sn on a site of In beside a vacancy on a site of Se", "symbol": "Sn_In–v_Se", "series": ["Atoms on a site of In, beside a vacancy on a site of Se, in monolayer InSe, with what is put in changing", "Monolayers with Sn on the site of a cation beside a vacancy on the site of an anion, with the host changing"], "method": "Plane-wave PAW DFT in our DFT code, on a free-standing monolayer that repeats only in its plane, with no symmetry and no vibrations. r²SCAN+rVV10 made 67 rough relaxations in a cell of 36 sites at one k-point, from different sites, remade bonds, random moves and net spins, and from the lowest neutral shapes among 120 relaxations in the learned potential PET-MAD and in another. r²SCAN+rVV10 relaxed the lowest few at each charge in the main cell of 144 sites at Γ, and HSE06, which has no dispersion here, relaxed the lowest few of those, and each charge's shape at the next. r²SCAN+rVV10 also tried HSE06's lowest. rev-vdW-DF2 relaxed only r²SCAN+rVV10's lowest, or failing that HSE06's. Each of these three functionals has its own lattice, which is held. Forces were brought under 0.025 eV/Å. The charges from −2 to +2 were tried. The screened hybrid is a single point on HSE06's structure. It is r²SCAN with a share of exact exchange that follows the sheet's calculated screening, from 14% at short range to 100% at long range. Spin–orbit coupling is only in the values that name it, which are single points with any moment along the normal. Each listed charge's lowest state in the main cell was tested by our DFT code's search for lower electronic states. A charged cell is corrected to a lone defect by our own form of the dielectric-slab correction (after Komsa and others, Phys. Rev. X 4, 031044), with r²SCAN+rVV10's static polarisabilities and the far atoms' potentials.", "lab_check_and_known_error": "This kind missed its lab check for levels, sites and ionisation energies, and passed it for the type of doping. The levels were measured by tunnelling in Mo and W dichalcogenides on substrates, while these sheets are free, and are themselves uncertain by 0.1 to 0.35 eV. With spin–orbit shifts added, HSE06's one-electron levels missed 21 measured depths by 0.30 eV on average (14% of the gap, against a mark of 10%), mostly by being shallower, and ordered 87% of clearly different pairs rightly. Its charge transition levels missed 12 by 0.29 eV (15%), the screened hybrid's by 0.27 (14%), and both ordered only 55% rightly. HSE06 had the measured type of doping in 24 of 26 cases, and the site, shape or spin in 10 of 14, some of them measured on thicker crystals, and two hosts' ionisation energies missed by 3% on average. Before doubtful measurements were set aside those were 25 of 29, 10 of 15 and, for three hosts, 6%. No formation energy was checked against a measurement. In r²SCAN+rVV10, and mostly in Mo and W dichalcogenides, a cell about twice as large moved formation energies and levels by 0.02 eV on average (under 1% of the mean energy or gap), though a shallow carrier's can move by 0.2. In that functional VASP repeated 49 formation energies to 0.02 eV on average (0.7% of their mean size), and 99 levels to under 0.01 eV (0.3% of the gap). In 59 cases from across this kind, a search with three times the starts found an HSE06 state that was over 0.1 eV lower (4% of a typical gap) at 10 of 195 charges, by up to 0.85 eV, though at none in a Mo or W dichalcogenide.", "definitions": "A defect counts as named while its guests stay near their sites and no other atom leaves its own by most of a bond. Other defects of the same atoms, such as swaps, weren't searched in full. Charge transition levels are thermodynamic, between the lowest shapes and spins found at each charge, and include the weakly screened energy of charging a sheet in vacuum. Of the band gaps, only the screened hybrid's and G₀W₀'s have that energy too, so a level just beyond another method's edge (a negative depth) can be inside a free sheet's gap. The screened hybrid's depths can be a few tenths of an eV too large, as its gap is mostly wider than G₀W₀'s and lacks spin–orbit coupling. A substrate or a dielectric would narrow the gap, and make donors and acceptors shallower. A carrier spreads over the cell if its mean weight on the outer half of the atoms is over 60% of that on all. A charge that is only such a carrier isn't counted, and a method that doesn't hold a charge has no value for its levels. A defect that is positive at mid-gap acts as a donor, and one that is negative as an acceptor, while a neutral one may still be a deep trap. There two charges are given where a level lies within 0.1 eV, and a neutral defect's spread carrier counts as given up. The screening length is 2π times the in-plane polarisability. One-electron levels are Kohn–Sham eigenvalues above that method's valence band, aligned by the far atoms with no charge correction. They're among the ten bands on either side of the last filled one, less those that spread over the cell. Without spin or spin–orbit coupling each holds two electrons. HSE06's solid reservoirs have r²SCAN+rVV10's cells, which are scaled to its own minimum unless they hold layers, chains or molecules. In a limit that is rich in one of the host's elements, the monolayer sets the other's, and no further compound is considered. A method in which the monolayer is unstable against its elements has no such limits. Heights count from the bent sheet, and nearest atoms are in Å from the defect's middle, with z along the normal. Moments are Hirshfeld's. A small v is a vacancy.", "notes": ["In r²SCAN+rVV10 the level to the charge -2 lies well inside the conduction band, and isn't listed."], "host_values": {"lattice_constants_Å": {"HSE06": [4.039], "r²SCAN+rVV10": [4.007], "rev-vdW-DF2": [4.049]}, "bonds_in_HSE06_Å": {"In–Se": [2.65], "In–In": [2.8]}, "band_gap_eV": {"HSE06": 2.27, "screened hybrid": 3.18, "r²SCAN+rVV10": 2.07, "rev-vdW-DF2": 1.46, "r²SCAN+rVV10 with spin–orbit coupling": 2.05, "G₀W₀ from r²SCAN, on HSE06's structure": 3.02}, "valence_band_from_the_vacuum_eV": {"HSE06": -6.43, "screened hybrid": -6.95, "r²SCAN+rVV10": -6.27, "rev-vdW-DF2": -6.16, "r²SCAN+rVV10 with spin–orbit coupling": -6.24}, "static_screening_length_in_r²SCAN+rVV10_Å": 40.1, "carriers_trapped_by_the_perfect_sheet": {"about": "In the same cells and methods, the sheet with no defect was searched for a pair of holes or of electrons that traps itself, from joined atoms and broken bonds, and in HSE06 for a single carrier, from a few distortions. A positive depth means that they are lower trapped than in the band, and a negative one that the state is metastable. No barrier to trapping was calculated, and none of this was checked against a measurement.", "states": [{"carriers": "a hole", "structure_in_HSE06": "No bond is made or broken. The largest moment is 0.09 μB, on Se.", "transition": "(+1/0)", "above_the_valence_band_eV": {"HSE06": -0.24, "screened hybrid": 0.2}}, {"carriers": "two holes", "structure_in_HSE06": "One In lies 1.09 Å outwards from a site of In, with 3 Se at 2.52 Å. One In lies 1.09 Å outwards from a site of In, with 3 Se at 2.52 Å. Those two sites are 2.80 Å apart, one above the other.", "transition": "(+2/0)", "above_the_valence_band_eV": {"HSE06": -0.41, "screened hybrid": -0.05, "r²SCAN+rVV10": -0.74}}]}, "formation_energy_eV_per_formula_unit": {"HSE06": -1.29, "r²SCAN+rVV10": -1.2, "rev-vdW-DF2": -0.89}}, "formation_energy_when_neutral_eV": {"from α-Sn, solid In (I4/mmm) and solid Se (P3_121)": {"HSE06": 3.2, "r²SCAN+rVV10": 3.1, "rev-vdW-DF2": 2.47}, "on the two limits": "They are lower bounds, since a guest's own compounds with the host's elements may form first, which can raise them by several eV.", "In-rich, with Sn from α-Sn": {"HSE06": 1.91, "r²SCAN+rVV10": 1.9, "rev-vdW-DF2": 1.58}, "Se-rich, with Sn from α-Sn": {"HSE06": 1.91, "r²SCAN+rVV10": 1.9, "rev-vdW-DF2": 1.58}}, "energy_to_part_it_into_its_two_neutral_defects_eV": {"HSE06": 0.81, "r²SCAN+rVV10": 0.79, "rev-vdW-DF2": 0.54}, "charge_with_the_Fermi_level_at_mid_gap": {"HSE06": "+1 or 0", "screened hybrid": "+1 or 0", "r²SCAN+rVV10": "0", "rev-vdW-DF2": "+1 or 0"}, "charges_stable_within_the_gap": {"HSE06": [1, 0, -1], "screened hybrid": [1, 0, -1]}, "charge_transition_levels": [{"transition": "(+2/+1)", "from_the_vacuum_eV": {"HSE06": -7.03, "screened hybrid": -7.08, "r²SCAN+rVV10": -7.12, "rev-vdW-DF2": -7.04, "r²SCAN+rVV10 with spin–orbit coupling": -7.11}, "above_the_valence_band_eV": {"HSE06": -0.59, "screened hybrid": -0.14, "r²SCAN+rVV10": -0.85, "rev-vdW-DF2": -0.88, "r²SCAN+rVV10 with spin–orbit coupling": -0.87}, "below_the_conduction_band_eV": {"HSE06": 2.86, "screened hybrid": 3.32, "r²SCAN+rVV10": 2.93, "rev-vdW-DF2": 2.35, "r²SCAN+rVV10 with spin–orbit coupling": 2.92}, "notes_on_the_results": {"caution": ["In HSE06 and the screened hybrid the perfect sheet's own level for trapped holes is deeper than this one or within 0.2 eV of it, so in this step the defect holds them little better, if at all."]}}, {"transition": "(+1/0)", "from_the_vacuum_eV": {"HSE06": -5.25, "screened hybrid": -5.36, "r²SCAN+rVV10": -5.35, "rev-vdW-DF2": -5.42, "r²SCAN+rVV10 with spin–orbit coupling": -5.34}, "above_the_valence_band_eV": {"HSE06": 1.19, "screened hybrid": 1.59, "r²SCAN+rVV10": 0.92, "rev-vdW-DF2": 0.74, "r²SCAN+rVV10 with spin–orbit coupling": 0.9}, "below_the_conduction_band_eV": {"HSE06": 1.08, "screened hybrid": 1.59, "r²SCAN+rVV10": 1.15, "rev-vdW-DF2": 0.73, "r²SCAN+rVV10 with spin–orbit coupling": 1.15}}, {"transition": "(0/-1)", "from_the_vacuum_eV": {"HSE06": -4.76, "screened hybrid": -4.82, "r²SCAN+rVV10": -4.74, "rev-vdW-DF2": -4.9, "r²SCAN+rVV10 with spin–orbit coupling": -4.73}, "above_the_valence_band_eV": {"HSE06": 1.67, "screened hybrid": 2.13, "r²SCAN+rVV10": 1.53, "rev-vdW-DF2": 1.26, "r²SCAN+rVV10 with spin–orbit coupling": 1.51}, "below_the_conduction_band_eV": {"HSE06": 0.59, "screened hybrid": 1.05, "r²SCAN+rVV10": 0.54, "rev-vdW-DF2": 0.2, "r²SCAN+rVV10 with spin–orbit coupling": 0.54}}], "agreement_of_the_methods": "HSE06, r²SCAN+rVV10 and rev-vdW-DF2 agree on the sign of the formation energy from the elements, and span 0.73 eV, or 23% of the largest. HSE06, screened hybrid, r²SCAN+rVV10 and rev-vdW-DF2 agree on its charge at mid-gap, though a level lies close to there. From the vacuum, the 4 functionals' (+2/+1) levels span 0.09 eV, or 4% of HSE06's gap. From the vacuum, the 4 functionals' (+1/0) levels span 0.17 eV, or 7% of HSE06's gap. From the vacuum, the 4 functionals' (0/-1) levels span 0.16 eV, or 7% of HSE06's gap.", "states": [{"charge": 2, "method": "HSE06", "net_spin_μB": 1, "structure": "One Sn lies 0.20 Å sideways from a site of In, with 2 Se at 2.61 Å and 1 In at 2.95 Å. A site of Se is empty, and around it In–In is 4.71 Å, against 4.04 Å in the perfect sheet. The two sites are 2.64 Å apart.", "largest_moments_μB": ["Sn 0.42", "In 0.13", "Se 0.08", "Se 0.08"], "Bader_charges_e": ["Sn +0.54"], "one_electron_levels_in_the_gap_eV": {"HSE06": ["1.87: up, empty, 63% on In, 30% on Se, 7% on Sn", "2.19: up, empty, 59% on In, 30% on Se, 11% on Sn", "0.78: down, empty, 34% on In, 33% on Se, 33% on Sn", "1.99: down, empty, 60% on In, 32% on Se, 8% on Sn", "2.26: down, empty, 61% on In, 30% on Se, 9% on Sn"], "r²SCAN+rVV10 with spin–orbit coupling": ["0.28: empty", "1.50: empty", "1.58: empty", "1.71: empty", "1.77: empty"]}, "charge_correction_eV": 2.7, "nearest_atoms": ["Sn 0.00 -1.07 1.27", "Se 1.92 -2.36 2.46", "Se -1.92 -2.36 2.46", "In 0.00 -1.34 -1.67", "In -2.36 2.40 1.15", "In 2.36 2.40 1.15", "Se -2.00 4.52 2.61", "Se 2.00 4.52 2.61", "Se 4.02 1.07 2.63", "Se -4.01 1.07 2.63", "In 4.08 -1.24 1.32", "In -4.08 -1.24 1.32", "In 2.00 -4.83 1.33", "In -2.00 -4.83 1.33"]}, {"charge": 1, "method": "HSE06", "net_spin_μB": 0, "structure": "One Sn lies 0.05 Å outwards and 0.53 Å sideways from a site of In, with 2 Se at 2.68 Å and 1 In at 2.87 Å. A site of Se is empty, and around it In–In is 4.25 Å, against 4.04 Å in the perfect sheet. The two sites are 2.64 Å apart.", "Bader_charges_e": ["Sn +0.42"], "one_electron_levels_in_the_gap_eV": {"HSE06": ["0.10: filled, 50% on Se, 33% on In, 17% on Sn", "1.98: empty, 55% on In, 35% on Se, 10% on Sn", "2.02: empty, 53% on In, 33% on Se, 14% on Sn"], "r²SCAN+rVV10 with spin–orbit coupling": ["0.03 (×2): filled", "1.57 (×2): empty", "1.61 (×2): empty"]}, "charge_correction_eV": 0.68, "nearest_atoms": ["Sn 0.00 -0.90 1.33", "Se 1.89 -2.43 2.46", "Se -1.89 -2.43 2.46", "In -2.12 2.04 1.18", "In 2.13 2.05 1.17", "In 0.00 -1.50 -1.47", "Se -1.97 4.26 2.57", "Se 1.98 4.27 2.57", "In 1.97 -4.87 1.32", "In -1.97 -4.87 1.31", "Se 3.99 0.90 2.59", "Se -3.99 0.90 2.59", "In 4.06 -1.42 1.31", "In -4.05 -1.42 1.30"]}, {"charge": 0, "method": "HSE06", "net_spin_μB": 1, "structure": "One Sn lies 0.09 Å outwards and 0.35 Å sideways from a site of In, with 2 Se at 2.67 Å and 1 In at 2.90 Å. A site of Se is empty, and around it In–In is 3.23 Å, against 4.04 Å in the perfect sheet. The two sites are 2.64 Å apart. Of the host's atoms, these have drawn together: In–In from 4.04 to 3.23 Å.", "largest_moments_μB": ["In 0.15", "In 0.14", "Sn 0.14", "In 0.06", "In 0.05", "In 0.05"], "Bader_charges_e": ["Sn +0.49"], "one_electron_levels_in_the_gap_eV": {"HSE06": ["0.02: up, filled, 67% on Se, 33% on In", "0.14: up, filled, 52% on Se, 35% on In, 13% on Sn", "1.04: up, filled, 49% on In, 37% on Se, 14% on Sn", "0.03: down, filled, 67% on Se, 33% on In", "0.30: down, filled, 45% on Se, 37% on In, 18% on Sn", "1.64: down, empty, 51% on In, 36% on Se, 13% on Sn"], "r²SCAN+rVV10 with spin–orbit coupling": ["0.02 (×2): filled", "0.12: filled", "0.22: filled", "0.93: filled", "1.35: empty", "1.99: empty"]}, "nearest_atoms": ["Sn -0.01 -0.99 1.40", "In -1.60 2.15 1.32", "In 1.63 2.16 1.32", "Se 1.92 -2.47 2.50", "Se -1.92 -2.48 2.50", "In 0.00 -1.41 -1.47", "Se -3.77 1.02 2.54", "Se 3.78 1.03 2.54", "Se -1.96 4.46 2.62", "In 4.00 -1.30 1.32", "In -3.99 -1.31 1.32", "Se 1.98 4.47 2.63", "In 1.99 -4.85 1.30", "In -1.98 -4.85 1.30"], "next_states_found": [{"higher_by_eV": {"HSE06": 0.05}, "net_spin_μB": 1, "structure": "One Sn lies 0.81 Å sideways from a site of In, with 2 Se at 2.78 and 2.80 Å and 3 In at 2.85 and 3.15 (×2) Å. A site of Se is empty, and around it In–In is 4.05 Å, against 4.04 Å in the perfect sheet. The two sites are 2.64 Å apart."}]}, {"charge": -1, "method": "HSE06", "net_spin_μB": 0, "structure": "One Sn lies 0.21 Å outwards and 0.28 Å sideways from a site of In, with 2 Se at 2.69 Å and 1 In at 2.94 Å. A site of Se is empty, and around it In–In is 2.94 Å, against 4.04 Å in the perfect sheet. The two sites are 2.64 Å apart. Of the host's atoms, these have drawn together: In–In from 4.04 to 2.94 Å.", "Bader_charges_e": ["Sn +0.52"], "one_electron_levels_in_the_gap_eV": {"HSE06": ["0.04: filled, 66% on Se, 34% on In", "0.15: filled, 65% on Se, 34% on In", "0.40: filled, 46% on Se, 37% on In, 16% on Sn", "1.13: filled, 49% on In, 37% on Se, 14% on Sn"], "r²SCAN+rVV10 with spin–orbit coupling": ["0.04 (×2): filled", "0.15 (×2): filled", "0.38 (×2): filled", "1.08 (×2): filled"]}, "charge_correction_eV": 0.67, "nearest_atoms": ["Sn 0.00 -1.03 1.58", "In 1.47 2.27 1.47", "In -1.47 2.27 1.47", "Se -1.98 -2.56 2.58", "Se 1.98 -2.56 2.58", "In 0.00 -1.44 -1.33", "Se 3.71 1.06 2.59", "Se -3.71 1.06 2.59", "In 3.94 -1.27 1.35", "In -3.94 -1.27 1.35", "In 2.00 -4.85 1.29", "In -2.00 -4.85 1.29"], "next_states_found": [{"higher_by_eV": {"HSE06": 0.19}, "net_spin_μB": 0, "structure": "One Sn lies 1.09 Å sideways from a site of In, with 3 In at 2.84, 2.91 and 2.95 Å and 1 Se at 2.85 Å. From it, that site's other neighbours are 1 Se at 3.18 Å. A site of Se is empty, and around it In–In is 4.13 Å, against 4.04 Å in the perfect sheet. The two sites are 2.65 Å apart. The sheet bends by 0.1 Å across the cell."}]}], "run_times": ["r²SCAN+rVV10 single point in our DFT code (36 atoms): 12 s on 4 vCPUs (AMD EPYC).", "r²SCAN+rVV10 rough relaxations of the search, up to eight in turn, in our DFT code, 15 runs (35 atoms): 55 to 2,476 s each on 4 vCPUs (AMD EPYC, Intel Xeon).", "relaxations with a learned potential, and not DFT (35 atoms): 9 s on one shared H100.", "relaxations with the learned potential PET-MAD, and not DFT (35 atoms): 53 s on 16 vCPUs (Intel Xeon).", "r²SCAN+rVV10 single point in our DFT code, 6 runs (143 to 144 atoms): 79 to 368 s each on 16 vCPUs (AMD EPYC, Intel Xeon).", "r²SCAN+rVV10 relaxation in our DFT code, 8 runs (143 atoms): 175 to 633 s each on 16 vCPUs (AMD EPYC, Intel Xeon).", "HSE06 single point in our DFT code (144 atoms): 15 s on one H200.", "HSE06 relaxation in our DFT code, 6 runs (143 atoms): 311 to 1,299 s each on 16 vCPUs (AMD EPYC, AMD EPYC 9755, Intel Xeon).", "HSE06 relaxation in our DFT code, 9 runs (143 atoms): 18 to 43 s each on one H100.", "HSE06 search for a lower electronic state in our DFT code, 5 runs (143 atoms): 48 to 65 s each on one H100.", "r²SCAN+rVV10 search for a lower electronic state in our DFT code, 5 runs (143 atoms): 485 to 888 s each on 16 vCPUs (Intel Xeon).", "screened hybrid single point in our DFT code (144 atoms): 53 s on one H200.", "screened hybrid single point with a search for a lower electronic state in our DFT code, 4 runs (143 atoms): 79 to 172 s each on one H100.", "rev-vdW-DF2 single point in our DFT code (144 atoms): 48 s on 16 vCPUs (AMD EPYC).", "rev-vdW-DF2 relaxation with a search for a lower electronic state in our DFT code, 4 runs (143 atoms): 151 to 664 s each on 16 vCPUs (AMD EPYC, Intel Xeon).", "r²SCAN+rVV10 spin–orbit single point in our DFT code (144 atoms): 18 s on one H200.", "r²SCAN+rVV10 spin–orbit single point with a search for a lower electronic state in our DFT code, 4 runs (143 atoms): 20 to 56 s each on one H100."]}